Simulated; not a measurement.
{"formula": "Na8GeAs4", "space_group": "Fd-3m", "property": "point defect", "of": {"defect": "Ge vacancy"}, "method": {"name": "r²SCAN supercell at one k-point, searched from several starting structures in PBEsol, corrected for its size, and set against HSE06's band edges", "program": "VASP 6.6.1, with our DFT code for the band edges and the permittivity, and pydefect 0.10.1 for the correction"}, "notes": ["Charges from +2 to −4 were calculated, in a supercell of 52 atoms whose images lie 9.7 Å apart. There, at one mean-value k-point, away from Γ, VASP relaxed 41 defect structures with PBEsol, and then, with r²SCAN, the best at each charge that the defect held. A relaxation stops, often at its first step in the second functional, once it is predicted to gain under 4 meV more in the first or 8 meV in the second, and that gain is counted. One that runs out of steps may have up to 50 meV left. The size correction (after Kumagai and Oba) uses a static permittivity of 10.3, from our DFT code's perturbation theory with r²SCAN. That functional gives this crystal a direct gap of only 0.44 eV, so the permittivity is a rough one, from a coarse k-mesh that avoids the points of high symmetry."], "caution": "Some of these results are doubtful; see the notes after them.", "values": {"host_band_gap_eV": 0.71, "stable_charges": [2, 1, 0], "further_charges_may_be_stable": true, "transition_levels": [{"charges": "+2/+1", "above_valence_band_eV": 0.39, "below_conduction_band_eV": 0.31}, {"charges": "+1/0", "above_valence_band_eV": null, "below_conduction_band_eV": null}], "formation_energy_with_fermi_level_at_valence_band_top_eV": {"+2": 0.29, "+1": 0.68, "0": null}, "formation_energy_with_fermi_level_in_mid_gap_eV": 0.99, "growth_for_these_energies": {"favours_the_defect": "most", "chemical_potentials_from_elements_at_0_K_eV": {"Ge": -0.62}, "in_equilibrium_with": ["solid Na₃As from the Materials Project", "solid Na₅As₄ from the Materials Project"]}, "opposite_growth": {"chemical_potentials_from_elements_at_0_K_eV": {"Ge": 0.0}, "in_equilibrium_with": ["elemental Ge"], "adds_to_formation_energy_eV": 0.62}, "unpaired_electrons": {"+2": 0, "+1": 1}, "capture_of_a_carrier": {"charge_before": 1, "captures": "hole", "zero_phonon_line_eV": 0.39, "relaxation_energy_eV": 0.21, "mean_phonon_energy_meV": 20, "huang_rhys_factor": 10.4, "classical_barrier_to_nonradiative_capture_eV": 0.04, "emission_peak_if_radiative_eV": null, "emission_width_at_300_K_eV": null}}, "structure": {"origin_choice": 2, "cell": {"a": 13.732}, "sites": [["Na", "16c", 0, 0, 0], ["Na", "48f", 0.3986, 0.125, 0.125], ["Ge", "8a", 0.125, 0.125, 0.125], ["As", "32e", 0.2304, 0.2304, 0.2304]], "relaxed_in": "r²SCAN", "starting_structure": "a guess, made by putting other elements into another crystal's structure, and relaxing or resizing it with learned potentials"}, "ground_state": {"method": "r²SCAN", "program": "our DFT code", "energy_above_hull_meV_per_atom": 0, "magnetic_order": "none"}, "notes_on_the_results": {"notes": ["Aligned by the mean electrostatic potential, HSE06's valence-band top lies 0.22 eV below r²SCAN's, and its conduction-band bottom 0.08 eV above r²SCAN's, whose gap is 0.40 eV with the supercell's settings. Unless it is said below, a deep level stays put while those edges move, so its depth changes by that edge's shift.", "The level (+1/0) isn't given: a further electron may well be held like the one before it, but this method can't show how deeply. It isn't known whether the defect can turn negative.", "At a charge of +1, with one unpaired electron, one As atom nearby moves 2.4 Å, into the empty site, and then has 3 As at 2.55 Å and 4 Na at 2.95 to 3.03 Å. At a charge of +2, one As atom nearby moves 2.4 Å, into the empty site, and then has 3 As at 2.48 to 2.54 Å and 4 Na at 2.96 to 3.00 Å.", "At a charge of +1 the defect can capture a hole from the valence-band top, which frees 0.39 eV. The atoms then move, by 2.2 amu^½ Å in mass-weighted distance, and give 0.21 eV to phonons, so the emission peaks at 0.18 eV. Of that relaxation, 0.05 eV is the correction for the cell's size, mostly for the ions' polarisation beyond it. The motion and its forces are only those within the cell. By the forces that set off that motion, the phonons' mean energy is 20 meV, and so the Huang–Rhys factor is 10. That makes the band 0.15 eV wide at half its height in the cold, and 0.25 eV at 300 K. The two states' parabolas cross 0.04 eV up, which is the classical barrier to capture without light. Any error in HSE06's gap passes into these energies. Stiff modes rule the phonons' mean energy, so the Huang–Rhys factor is a lower bound. By these energies so much of what the capture frees goes to phonons that it would hardly give light, so its peak and width are only for information. In our tests in GaN, this method's emission peaks were 0.15 to 0.9 eV too low.", "At a charge of −2 or above, the vacancy's holes can bond the anions around it in many ways. So further starting structures brought those anions together, or moved one towards the empty site. The most promising new structures, if any, were also relaxed in r²SCAN, and count where it finds them clearly lower. A still lower one isn't ruled out. Not every starting structure settled in the search for a distortion that traps an electron at a charge of +2, so a lower state at a charge of +1 may have been missed.", "These further numbers aren't settled. By r²SCAN's own states, at +2, +1, 0, −1, −2, −3 and −4, (+1/0) lies 0.26 eV inside the conduction band.", "These numbers aren't settled, and are only for information. With the Fermi level at the valence-band top, the formation energy came out at 1.36 eV or less at a charge of 0. A bound isn't a run's energy, but that of the next charge with a weakly bound carrier added.", "With the Fermi level at the valence-band top, the formation energy is 3.02 eV at a charge of −1, 3.93 eV at −2, 5.38 eV at −3 and 7.57 eV at −4. By these runs those charges are never stable, and in a larger cell the defect may not keep them.", "At a charge of +1 and +2 it has in effect become As on Ge's site beside a vacancy of As. No barrier to that change was calculated, so a plain vacancy may persist, with other levels. Only the nearest neighbours are listed, so longer bonds may be left out.", "The remaining notes are on the crystal's structure and ground state.", "In r²SCAN, a gap as narrow as this crystal's is often half the real one, or less."], "on_the_method": {"known_error": "This sort of defect wasn't checked systematically, but donors' levels deeper than 0.1 eV were 0.4 eV from measured ones on average, and anion vacancies' 0.6 eV; formation energies were 0.5 eV off for Schottky and Frenkel pairs, nearly all in halides, and a like calculation of neutral oxygen vacancies was 0.8 eV off."}}, "run_times": {"this_property": ["Our DFT code, r²SCAN single point (26 atoms, 16 k-points): 12 s on 4 vCPUs (Intel Xeon).", "Our DFT code, HSE06 single point with band energies (26 atoms, 3×3×3 k-mesh, bands at 1 k-point): 44 s on 32 vCPUs (AMD EPYC).", "Our DFT code, r²SCAN single point with band energies (26 atoms, 3×3×3 k-mesh, bands at 4 k-points): 25 s on 4 vCPUs (Intel Xeon).", "Our DFT code, r²SCAN DFPT permittivity and Born charges with their ground state (26 atoms, 16 k-points): 5.1 min on 16 vCPUs (AMD EPYC).", "Our DFT code, r²SCAN DFPT Γ-point phonons with their ground state (26 atoms, 16 k-points): 27 min on 16 vCPUs (Intel Xeon).", "pydefect, finite-size charge corrections, 41 runs: 2 to 3 s each on 4 vCPUs, summing to 94 s.", "Its runs, timed or not, include those on the perfect crystal, and any on an element, but not those behind its hull of competing phases."]}}